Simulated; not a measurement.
{"formula": "CePaN2", "space_group": "R-3m", "property": "band gap", "method": {"name": "HSE06, without phonons or spin–orbit coupling", "program": "dft", "known_error": "In our tests HSE06 left no gap in two magnets that are measured to have one of about 1 eV or more."}, "notes": ["The calculation keeps the crystal's symmetry, so it could miss a gap that needs orbitals or charges to order, or atoms to pair.", "The remaining notes are on the crystal's structure and ground state.", "Few compounds of Pa have been made, so a missing competing phase is likelier than usual.", "r²SCAN leaves the 4f electron of trivalent Ce at the Fermi level, which can make an insulator a metal. A partly filled 4f shell has several states in r²SCAN, and a calculation can end in one that is up to 0.1 eV per atom above the lowest.", "DFT can miss strong correlation in the 5f bands of protactinium, so the real states at the Fermi level may be quite different.", "r²SCAN can give a metal moments that are too large, or that the real one lacks, and can choose the wrong order."], "values": {"band_gap_eV": 0.0, "sizes_of_the_largest_moments_within_atomic_spheres_μB": {"Ce": 0.9}}, "structure": {"cell": {"a": 3.554, "c": 17.335}, "sites": [["Ce", "3a", 0, 0, 0], ["Pa", "3b", 0, 0, 0.5], ["N", "6c", 0, 0, 0.2391]], "relaxed_in": "r²SCAN", "starting_structure": "a calculated one, made by putting other elements into a structure from the Materials Project or the Crystallography Open Database and relaxing it with the learned potential PET-OMat"}, "ground_state": {"method": "r²SCAN", "program": "dft", "energy_above_hull_meV_per_atom": 0, "band_gap_eV": 0.0, "band_gap_with_spin_orbit_eV": 0.0, "magnetic_order": "antiferromagnetic"}, "run_times": {"this_property": ["HSE06 single point with band energies, 2 runs (8 atoms, 128 k-points, bands at 9 k-points, spin-polarised): 10 to 12 min each on 16 vCPUs (Intel Xeon).", "PBEsol+U single point, 4 runs (8 atoms, 16 k-points, spin-polarised): 21 s to 1.7 min each on 4 vCPUs (Intel Xeon), summing to 3.5 min.", "PBEsol+U search for the lowest filling of the orbitals (8 atoms, 16 k-points, spin-polarised, light settings): 92 s on 4 vCPUs (Intel Xeon).", "Together these used 6.3 vCPU-hours."]}}